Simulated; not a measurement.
{"material": "amorphous SiO₂/largely crystalline HfO₂ with an oxide layer of 75% Sr and 25% Mo", "family": "dipole layers between amorphous silica and largely crystalline hafnia", "design": {"dopant": "Sr", "codopant": "Mo", "share": 25}, "added_cations_1e14_per_cm2": {"Mo": 1.81, "Sr": 5.44}, "method": "Learned potentials made this structure. NEP89 quenched the two films, and PET-MAD relaxed them, and then, with every mass set to 25 u, melted the middle of the stack at 5000 K, held it at 3200 K for 4.5 ps, cooled it to 1400 K in 9 ps and then to 100 K, and relaxed it. r²SCAN at 500 eV (PAW, Γ point, dipole correction) then relaxed it for up to 12 steps, towards 0.12 eV/Å. Atoms tagged 0 stayed where the potentials put them, and those tagged 2 moved as one body. The undoped stacks' and crystalline oxides' values were calculated beforehand in the DFT code, with the same PAW files. A threshold shift is the vacuum step of a blank, which is the same stack with a layer of HfO₂, less this stack's.", "check_against_measurements": "This method missed its check: for six elements, differences between mean shifts were 0.32 V off, where 0.25 was allowed and predicting no change gives 0.44. That supports a large change's direction, and not its size. The other quantities are unchecked. No measured shift was compared for Mo. Measured with Sr alone, in other stacks: the most negative of five caps of unknown dose (Kirsch et al., Applied Physics Letters, 2008), whose shifts were 0.25 to 0.6 V in size (Sivasubramani et al., VLSI Symposium 2007).", "limits": "There is no silicon channel, gate metal or fixed charge, and the layer was put at the interface by hand. The potentials have no explicit long-range electrostatics. PET-MAD's energies favour large dipoles more than r²SCAN's do, so it probably exaggerates differences between layers. The slab's free faces can set its gap. The melt's height is fixed by an assumed volume for each oxide, which the added thickness mostly repeats.", "note": "This is one small glass. Its step scatters from glass to glass by 0.6 to 1.2 V, depending on the layer, so only the mean of many is a prediction. A state's shares are as the DFT code divides it among the atoms, and another division would give other shares.", "zero_of_the_shifts": "The blank only adds HfO₂ to HfO₂, which should shift nothing, yet its vacuum step lies 0.26 ± 0.05 V from that of the stack with no layer, for an unknown cause. So the zero of these shifts is unsure by about that much, and those from the blank were mostly more negative than the measured ones.", "threshold_shift_of_all_cells_V": {"mean": -0.851, "standard_error": 0.081, "cells": 127, "mean_from_the_stack_with_no_layer": -0.588}, "r2SCAN": {"vacuum_step_hafnia_less_silica_eV": -1.54, "slab_gap_eV": 2.11, "highest_filled_state_shares": {"O": 0.94, "Si": 0.04, "Hf": 0.0, "Sr": 0.02, "Mo": 0.0}, "lowest_empty_state_shares": {"O": 0.38, "Si": 0.0, "Hf": 0.01, "Sr": 0.02, "Mo": 0.59}, "threshold_shift_V": 0.112, "largest_force_left_eV_per_angstrom": 0.075, "dopants": {"Mo": {"effective_coordination_number": 3.93, "oxygen_bond_angstrom": 1.805, "share_of_its_oxygens_on_Si": 0.33, "share_of_its_oxygens_on_Hf": 0.11}, "Sr": {"effective_coordination_number": 5.33, "oxygen_bond_angstrom": 2.481, "share_of_its_oxygens_on_Si": 0.48, "share_of_its_oxygens_on_Hf": 0.43}}, "Si_O_Si_bridges": 42, "oxygens_on_one_Si": 12, "O_O_bonds": 0}, "structure_from_the_learned_potentials": {"cell_angstrom": [10.5, 10.5, 29.0], "elements": "O Si Si Si O O O Si O O O Si Si O Si O Si Si Si O Si O O Si O O O Si Si O O O O O Si O O Si O O Si O O O O Si O O Si O O O O Si O Si O O O Si Si O O Si O O O O O O O O O O O O O O O Hf O O O Hf O O O Hf O O Hf O Hf O O O O Hf O O O Hf O O Hf O O Hf Hf Hf O O O Hf O Hf O O O O O Hf Hf Hf Hf O O O Hf Hf O O Hf O O O Hf Hf Hf O Hf O O O O Sr Sr O O Sr O O O O O O O Sr Mo O Sr Sr Mo O", "tags": "00111100000110111001000110100110001110100111110011010100111110001101111012212111111212121221211121122221122121122121221212122111122212221121222111111111111111111111", "positions_angstrom": [[3.377, 3.662, 5.687], [4.443, 4.417, 6.671], [7.232, 6.654, 8.847], [3.402, 5.277, 11.702], [5.837, 10.122, 13.432], [0.549, 7.473, 15.607], [4.053, 10.207, 8.136], [3.452, 9.07, 7.133], [10.32, 10.194, 5.501], [0.429, 7.787, 6.784], [9.6, 4.135, 6.999], [9.551, 9.655, 12.941], [4.947, 0.289, 9.371], [0.727, 4.237, 5.043], [0.055, 6.246, 16.54], [4.876, 9.985, 10.828], [9.739, 7.86, 10.372], [1.226, 7.245, 8.132], [0.24, 4.218, 8.117], [1.288, 7.251, 13.089], [5.361, 7.169, 6.616], [0.87, 9.965, 7.956], [9.397, 2.346, 5.01], [6.081, 9.6, 11.891], [0.666, 1.213, 9.882], [4.699, 8.564, 6.229], [8.017, 2.112, 10.434], [9.644, 3.925, 5.412], [10.428, 0.563, 8.631], [9.855, 9.096, 11.458], [9.041, 10.421, 9.187], [4.219, 6.012, 6.548], [7.773, 5.666, 7.643], [6.551, 6.678, 5.623], [0.53, 6.034, 12.315], [4.472, 1.8, 9.662], [10.31, 3.702, 9.576], [0.819, 9.331, 6.456], [3.454, 4.074, 18.278], [2.749, 7.837, 7.971], [1.814, 3.294, 5.89], [8.433, 7.622, 9.412], [1.619, 1.336, 14.25], [7.015, 3.836, 14.458], [9.817, 6.548, 11.355], [1.379, 8.182, 14.403], [6.019, 4.172, 6.278], [0.948, 5.666, 8.229], [7.779, 0.638, 9.953], [6.504, 0.336, 8.956], [9.992, 1.498, 7.377], [6.147, 5.517, 12.78], [1.41, 1.772, 5.48], [3.807, 3.248, 9.599], [2.364, 9.515, 6.005], [7.235, 5.285, 6.133], [7.23, 9.424, 18.665], [2.268, 3.142, 9.934], [0.585, 7.869, 9.496], [0.821, 2.722, 10.464], [5.812, 6.508, 11.512], [4.112, 3.984, 8.196], [5.928, 7.349, 8.143], [10.37, 1.303, 5.796], [6.323, 7.984, 11.92], [0.574, 2.842, 12.014], [1.483, 3.366, 7.488], [7.448, 10.246, 11.325], [4.198, 6.642, 11.336], [6.63, 5.97, 10.208], [2.834, 8.651, 14.796], [8.346, 4.826, 5.017], [4.456, 2.824, 14.542], [3.373, 5.263, 22.173], [10.372, 0.012, 22.169], [10.134, 9.446, 18.727], [6.872, 7.79, 21.982], [5.089, 3.87, 20.271], [10.272, 5.117, 13.386], [3.4, 8.038, 19.834], [5.064, 6.593, 20.394], [1.66, 1.3, 20.283], [4.99, 5.305, 15.686], [10.373, 3.789, 23.558], [1.677, 9.102, 20.061], [8.621, 2.495, 23.93], [8.613, 1.248, 20.292], [1.622, 1.126, 22.452], [8.681, 0.095, 16.179], [5.122, 7.748, 23.938], [3.373, 3.788, 23.555], [3.334, 9.337, 18.153], [5.124, 1.125, 22.452], [8.708, 3.718, 19.433], [0.222, 6.69, 18.133], [3.609, 4.908, 13.276], [3.371, 2.536, 21.969], [8.646, 0.266, 18.254], [5.14, 1.357, 20.202], [1.626, 4.935, 23.989], [3.372, 0.01, 22.166], [8.622, 6.381, 22.469], [1.622, 2.495, 23.923], [3.377, 1.299, 18.298], [1.86, 5.319, 18.536], [8.623, 10.192, 23.986], [10.373, 5.265, 22.177], [6.76, 7.824, 19.767], [10.371, 9.045, 23.565], [1.619, 0.056, 18.611], [10.384, 1.523, 18.266], [5.122, 2.494, 23.924], [10.365, 2.54, 21.971], [6.851, 2.78, 19.772], [5.123, 4.934, 23.988], [10.474, 7.824, 19.847], [10.363, 7.792, 21.983], [8.62, 7.749, 23.944], [1.637, 6.552, 20.285], [6.871, 2.538, 21.97], [6.702, 7.901, 15.435], [8.622, 1.128, 22.455], [5.162, 0.09, 18.47], [5.125, 6.377, 22.466], [6.874, 3.787, 23.557], [10.086, 2.446, 15.446], [5.099, 9.142, 19.946], [1.431, 3.809, 19.767], [7.081, 9.691, 15.126], [3.372, 9.043, 23.561], [6.874, 5.263, 22.174], [1.624, 10.19, 23.983], [10.252, 2.632, 19.904], [5.121, 10.19, 23.984], [1.62, 7.749, 23.936], [8.624, 4.936, 23.99], [5.092, 5.252, 18.76], [3.394, 2.667, 19.809], [6.873, 9.043, 23.564], [3.409, 6.624, 18.321], [1.623, 6.378, 22.466], [6.873, 0.01, 22.169], [3.37, 7.788, 21.981], [8.63, 7.06, 20.252], [1.795, 5.39, 11.481], [1.58, 3.782, 14.276], [8.719, 3.005, 12.424], [6.91, 1.446, 18.211], [6.225, 6.831, 18.171], [4.52, 7.742, 16.368], [9.116, 5.729, 16.172], [0.997, 0.062, 16.464], [8.404, 8.847, 13.694], [4.267, 4.179, 10.857], [5.49, 10.228, 16.411], [0.416, 9.466, 13.941], [9.407, 0.723, 13.424], [8.13, 6.484, 14.102], [5.288, 4.35, 14.279], [1.208, 5.058, 16.582], [8.256, 3.624, 16.77], [3.842, 0.385, 14.697], [0.154, 0.827, 15.081], [6.447, 3.995, 18.162]]}, "structure_after_r2SCAN": {"cell_angstrom": [10.5, 10.5, 29.0], "elements": "O Si Si Si O O O Si O O O Si Si O Si O Si Si Si O Si O O Si O O O Si Si O O O O O Si O O Si O O Si O O O O Si O O Si O O O O Si O Si O O O Si Si O O Si O O O O O O O O O O O O O O O Hf O O O Hf O O O Hf O O Hf O Hf O O O O Hf O O O Hf O O Hf O O Hf Hf Hf O O O Hf O Hf O O O O O Hf Hf Hf Hf O O O Hf Hf O O Hf O O O Hf Hf Hf O Hf O O O O Sr Sr O O Sr O O O O O O O Sr Mo O Sr Sr Mo O", "tags": "00111100000110111001000110100110001110100111110011010100111110001101111012212111111212121221211121122221122121122121221212122111122212221121222111111111111111111111", "positions_angstrom": [[3.377, 3.662, 5.687], [4.443, 4.417, 6.671], [7.214, 6.629, 8.828], [3.359, 5.252, 11.633], [5.803, 10.01, 13.333], [0.51, 7.24, 15.384], [4.053, 10.207, 8.136], [3.452, 9.07, 7.133], [10.32, 10.194, 5.501], [0.429, 7.787, 6.784], [9.6, 4.135, 6.999], [9.48, 9.548, 12.827], [4.984, 0.268, 9.328], [0.727, 4.237, 5.043], [-0.019, 5.992, 16.269], [4.87, 9.951, 10.761], [9.71, 7.8, 10.301], [1.226, 7.245, 8.132], [0.24, 4.218, 8.117], [1.262, 7.165, 12.869], [5.361, 7.169, 6.616], [0.87, 9.965, 7.956], [9.397, 2.346, 5.01], [6.074, 9.535, 11.793], [0.633, 1.163, 9.91], [4.699, 8.564, 6.229], [8.015, 2.061, 10.32], [9.644, 3.925, 5.412], [10.428, 0.563, 8.631], [9.824, 9.032, 11.356], [9.051, 10.366, 9.134], [4.219, 6.012, 6.548], [7.773, 5.666, 7.643], [6.551, 6.678, 5.623], [0.498, 5.921, 12.162], [4.618, 1.804, 9.632], [10.359, 3.677, 9.582], [0.819, 9.331, 6.456], [3.339, 3.729, 17.979], [2.749, 7.837, 7.971], [1.814, 3.294, 5.89], [8.391, 7.619, 9.369], [1.574, 1.154, 14.09], [6.954, 3.678, 14.233], [9.768, 6.448, 11.228], [1.323, 8.032, 14.223], [6.019, 4.172, 6.278], [0.948, 5.666, 8.229], [7.784, 0.578, 9.87], [6.526, 0.238, 8.878], [9.992, 1.498, 7.377], [6.051, 5.476, 12.697], [1.41, 1.772, 5.48], [3.857, 3.202, 9.578], [2.364, 9.515, 6.005], [7.235, 5.285, 6.133], [7.144, 9.07, 18.389], [2.328, 2.975, 9.89], [0.579, 7.857, 9.478], [0.866, 2.672, 10.438], [5.755, 6.454, 11.414], [4.112, 3.984, 8.196], [5.928, 7.349, 8.143], [10.37, 1.303, 5.796], [6.302, 7.923, 11.777], [0.61, 2.763, 11.985], [1.483, 3.366, 7.488], [7.441, 10.209, 11.259], [4.146, 6.606, 11.212], [6.612, 5.885, 10.153], [2.776, 8.506, 14.606], [8.346, 4.826, 5.017], [4.384, 2.662, 14.172], [3.271, 4.884, 21.88], [10.27, -0.367, 21.877], [10.032, 9.115, 18.481], [6.77, 7.411, 21.69], [4.976, 3.522, 19.959], [10.264, 5.008, 13.245], [3.308, 7.674, 19.557], [4.971, 6.215, 20.088], [1.56, 0.954, 20.005], [4.921, 4.977, 15.615], [10.271, 3.41, 23.266], [1.584, 8.738, 19.791], [8.519, 2.116, 23.638], [8.52, 0.906, 20.016], [1.52, 0.746, 22.16], [8.61, -0.123, 15.97], [5.02, 7.368, 23.646], [3.271, 3.408, 23.263], [3.254, 8.997, 17.911], [5.022, 0.745, 22.16], [8.606, 3.39, 19.176], [0.145, 6.39, 17.863], [3.533, 4.944, 13.223], [3.269, 2.157, 21.677], [8.554, -0.052, 18.035], [5.028, 1.005, 19.945], [1.524, 4.556, 23.697], [3.27, -0.37, 21.874], [8.521, 6.002, 22.177], [1.52, 2.116, 23.631], [3.283, 0.965, 18.021], [1.765, 4.991, 18.251], [8.521, 9.812, 23.694], [10.271, 4.886, 21.885], [6.673, 7.453, 19.465], [10.27, 8.665, 23.273], [1.527, -0.296, 18.354], [10.287, 1.195, 18.015], [5.021, 2.115, 23.632], [10.263, 2.161, 21.679], [6.744, 2.446, 19.496], [5.021, 4.555, 23.696], [10.374, 7.483, 19.574], [10.262, 7.412, 21.691], [8.518, 7.369, 23.652], [1.542, 6.191, 19.999], [6.769, 2.159, 21.678], [6.619, 7.649, 15.204], [8.52, 0.749, 22.163], [5.076, -0.261, 18.256], [5.023, 5.997, 22.174], [6.772, 3.408, 23.265], [10.072, 2.279, 15.3], [5.017, 8.768, 19.694], [1.332, 3.467, 19.472], [6.995, 9.455, 14.989], [3.271, 8.664, 23.269], [6.773, 4.884, 21.882], [1.522, 9.811, 23.691], [10.159, 2.309, 19.633], [5.02, 9.811, 23.692], [1.518, 7.369, 23.644], [8.522, 4.557, 23.698], [4.99, 4.898, 18.42], [3.282, 2.328, 19.518], [6.771, 8.663, 23.272], [3.303, 6.289, 18.018], [1.521, 5.998, 22.174], [6.772, -0.369, 21.877], [3.268, 7.409, 21.689], [8.536, 6.695, 19.963], [1.765, 5.28, 11.325], [1.576, 3.586, 14.098], [8.729, 2.905, 12.32], [6.795, 1.099, 17.977], [6.131, 6.491, 17.864], [4.427, 7.46, 16.097], [9.025, 5.516, 15.919], [0.967, -0.196, 16.254], [8.329, 8.716, 13.533], [4.253, 4.123, 10.863], [5.382, 9.948, 16.204], [0.325, 9.303, 13.827], [9.379, 0.616, 13.283], [8.107, 6.332, 13.88], [5.229, 4.199, 14.098], [1.106, 4.783, 16.298], [8.207, 3.398, 16.535], [3.77, 0.229, 14.561], [0.117, 0.657, 14.927], [6.36, 3.642, 17.875]]}, "run_times": ["melt and quench of 2 cells with the learned potential PET-MAD, 64 runs (164 atoms): 2,013 to 4,847 s each on 4 vCPUs (AMD EPYC, Intel Xeon).", "r²SCAN relaxation, 128 runs (164 atoms): 104 to 1,006 s each on 16 vCPUs (AMD EPYC, Intel Xeon).", "HSE06 single point, 4 runs (164 atoms): 482 to 941 s each on 16 vCPUs (AMD EPYC, Intel Xeon)."]}